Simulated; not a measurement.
{"material": "amorphous SiO₂/largely crystalline HfO₂ with an oxide layer of 50% Hg and 50% Mo", "family": "dipole layers between amorphous silica and largely crystalline hafnia", "design": {"dopant": "Mo", "codopant": "Hg", "share": 50}, "added_cations_1e14_per_cm2": {"Hg": 3.63, "Mo": 3.63}, "method": "Learned potentials made this structure. NEP89 quenched the two films, and PET-MAD relaxed them, and then, with every mass set to 25 u, melted the middle of the stack at 5000 K, held it at 3200 K for 4.5 ps, cooled it to 1400 K in 9 ps and then to 100 K, and relaxed it. r²SCAN at 500 eV (PAW, Γ point, dipole correction) then relaxed it for up to 12 steps, towards 0.12 eV/Å. Atoms tagged 0 stayed where the potentials put them, and those tagged 2 moved as one body. The undoped stacks' and crystalline oxides' values were calculated beforehand in the DFT code, with the same PAW files. A threshold shift is the vacuum step of a blank, which is the same stack with a layer of HfO₂, less this stack's.", "check_against_measurements": "This method missed its check: for six elements, differences between mean shifts were 0.32 V off, where 0.25 was allowed and predicting no change gives 0.44. That supports a large change's direction, and not its size. The other quantities are unchecked. No measured shift was compared for Hg. No measured shift was compared for Mo.", "limits": "There is no silicon channel, gate metal or fixed charge, and the layer was put at the interface by hand. The potentials have no explicit long-range electrostatics. PET-MAD's energies favour large dipoles more than r²SCAN's do, so it probably exaggerates differences between layers. The slab's free faces can set its gap. The melt's height is fixed by an assumed volume for each oxide, which the added thickness mostly repeats.", "note": "This is one small glass. Its step scatters from glass to glass by 0.6 to 1.2 V, depending on the layer, so only the mean of many is a prediction. A state's shares are as the DFT code divides it among the atoms, and another division would give other shares.", "zero_of_the_shifts": "The blank only adds HfO₂ to HfO₂, which should shift nothing, yet its vacuum step lies 0.26 ± 0.05 V from that of the stack with no layer, for an unknown cause. So the zero of these shifts is unsure by about that much, and those from the blank were mostly more negative than the measured ones.", "threshold_shift_of_all_cells_V": {"mean": -0.669, "standard_error": 0.073, "cells": 98, "mean_from_the_stack_with_no_layer": -0.416}, "r2SCAN": {"vacuum_step_hafnia_less_silica_eV": -1.488, "slab_gap_eV": 2.489, "highest_filled_state_shares": {"Si": 0.0, "O": 0.94, "Hf": 0.05, "Mo": 0.0, "Hg": 0.01}, "lowest_empty_state_shares": {"Si": 0.01, "O": 0.45, "Hf": 0.03, "Mo": 0.22, "Hg": 0.3}, "threshold_shift_V": -0.052, "largest_force_left_eV_per_angstrom": 0.056, "dopants": {"Hg": {"effective_coordination_number": 2.42, "oxygen_bond_angstrom": 2.075, "share_of_its_oxygens_on_Si": 0.3, "share_of_its_oxygens_on_Hf": 0.4}, "Mo": {"effective_coordination_number": 4.07, "oxygen_bond_angstrom": 1.795, "share_of_its_oxygens_on_Si": 0.12, "share_of_its_oxygens_on_Hf": 0.35}}, "Si_O_Si_bridges": 45, "oxygens_on_one_Si": 6, "O_O_bonds": 0}, "structure_from_the_learned_potentials": {"cell_angstrom": [10.5, 10.5, 30.0], "elements": "Si O Si O O O O Si Si Si O Si Si O O O O O Si O O O Si Si O O Si O O Si Si O Si O O O O O Si O O Si O O O O O Si Si O O O O Si Si O O O O O O Si Si O O O O Si O Si O O O Hf Hf O Hf Hf O Hf Hf O O O O O O O O O Hf Hf Hf O O O O O O O Hf Hf Hf Hf O O O O Hf O O O Hf O O Hf O O O O O Hf O O O O O Hf O O O O Hf O Hf Hf Hf Hf O O O O O Hf Mo O O Mo Hg O O O O Hg Hg O O Hg O O O O O O O O Mo Mo", "tags": "111110010000110110011101010101100001001110000101001011000001110010111011222111211211211111222111121211121212111112122212112122121112111112111221111111111111111111111111", "positions_angstrom": [[6.363, 6.98, 9.574], [0.605, 0.055, 12.001], [0.744, 3.792, 10.499], [4.996, 2.121, 13.049], [7.297, 0.439, 9.822], [4.228, 0.771, 5.982], [3.615, 0.023, 8.337], [10.346, 6.657, 10.148], [8.544, 1.323, 6.098], [1.654, 8.799, 6.602], [7.317, 7.693, 6.08], [6.32, 3.353, 6.134], [7.803, 6.002, 11.777], [7.259, 3.232, 9.954], [10.498, 6.438, 8.524], [6.413, 6.068, 10.937], [0.256, 8.151, 10.761], [3.289, 8.769, 6.433], [4.272, 9.977, 6.952], [6.675, 8.472, 10.111], [3.222, 0.746, 11.93], [9.975, 2.659, 14.743], [1.027, 1.058, 5.814], [5.853, 2.972, 9.226], [3.034, 5.487, 7.999], [5.01, 1.978, 10.267], [7.544, 6.204, 6.722], [0.605, 5.399, 10.884], [8.376, 9.32, 7.963], [4.78, 1.195, 11.682], [8.327, 3.154, 11.162], [3.107, 3.1, 7.108], [0.102, 6.146, 6.944], [7.594, 2.522, 5.55], [7.888, 10.376, 5.682], [9.741, 3.209, 10.381], [9.104, 5.886, 6.415], [1.35, 9.315, 8.144], [4.657, 1.538, 14.569], [9.861, 10.456, 9.745], [8.812, 6.574, 10.643], [2.081, 4.222, 7.644], [1.308, 1.248, 7.419], [0.946, 4.78, 6.636], [2.177, 1.953, 5.035], [1.442, 2.776, 11.617], [8.712, 1.345, 7.743], [7.058, 9.796, 10.96], [7.343, 9.203, 6.682], [6.665, 4.953, 6.142], [8.191, 1.913, 12.179], [1.139, 9.95, 5.555], [5.788, 10.391, 11.775], [4.007, 5.559, 9.277], [8.544, 0.18, 8.867], [5.803, 9.532, 7.074], [6.145, 2.661, 7.613], [0.892, 7.412, 6.294], [7.179, 6.339, 8.301], [8.168, 4.473, 12.116], [1.44, 3.697, 9.046], [1.72, 1.158, 11.47], [2.012, 0.276, 8.531], [4.918, 3.121, 5.297], [3.256, 5.412, 10.701], [10.025, 1.533, 5.453], [1.751, 0.955, 9.898], [10.062, 9.622, 11.12], [5.029, 4.336, 9.156], [3.613, 2.255, 5.808], [4.798, 6.973, 9.153], [8.512, 9.488, 11.7], [2.097, 9.572, 23.116], [9.103, 7.901, 24.246], [0.364, 5.464, 22.638], [0.298, 6.377, 20.744], [9.134, 2.552, 21.995], [0.15, 3.563, 18.996], [9.113, 4.475, 23.143], [3.729, 5.149, 18.93], [5.672, 7.765, 20.562], [7.354, 6.656, 24.374], [5.393, 6.987, 18.684], [7.446, 1.023, 21.782], [5.602, 1.509, 23.82], [3.538, 7.562, 16.212], [8.795, 5.133, 14.839], [2.626, 6.925, 18.602], [3.686, 8.771, 20.414], [4.28, 4.363, 17.109], [3.844, 0.173, 23.653], [7.346, 0.173, 23.664], [5.601, 7.909, 24.239], [9.536, 2.029, 19.896], [3.853, 3.517, 21.603], [10.462, 6.944, 16.221], [0.605, 8.947, 20.45], [3.856, 9.095, 24.956], [9.017, 9.957, 19.645], [9.104, 1.505, 23.836], [0.327, 0.406, 19.638], [2.438, 0.954, 16.972], [3.889, 0.517, 19.831], [3.864, 5.468, 22.636], [3.847, 6.148, 20.756], [2.103, 1.509, 23.818], [7.304, 8.842, 20.92], [2.092, 7.002, 22.439], [7.402, 5.469, 18.568], [3.967, 0.97, 21.841], [7.52, 6.574, 16.642], [2.319, 9.896, 15.499], [2.114, 2.545, 22.018], [5.614, 4.481, 23.133], [3.283, 1.928, 15.322], [0.343, 0.171, 23.663], [5.594, 7.001, 22.434], [3.854, 6.654, 24.377], [9.087, 4.697, 19.227], [0.349, 9.091, 24.964], [0.018, 9.325, 17.606], [7.186, 0.246, 19.863], [7.343, 9.094, 24.965], [5.611, 1.753, 20.045], [2.113, 4.479, 23.134], [0.354, 6.65, 24.383], [7.386, 3.544, 21.625], [7.369, 5.465, 22.636], [0.394, 3.586, 21.471], [5.543, 9.657, 19.245], [7.234, 6.249, 20.639], [5.603, 9.574, 23.104], [5.817, 2.796, 17.858], [2.642, 9.978, 18.395], [4.025, 8.4, 18.073], [9.195, 7.984, 20.553], [5.632, 2.597, 22.019], [2.1, 7.904, 24.244], [3.267, 8.121, 13.51], [8.784, 7.368, 18.661], [0.227, 0.95, 21.822], [9.107, 6.998, 22.438], [9.097, 9.568, 23.119], [2.005, 7.503, 20.462], [10.253, 4.278, 15.268], [4.719, 10.42, 14.31], [7.281, 3.937, 17.313], [3.741, 8.94, 15.036], [7.49, 2.317, 14.07], [0.826, 1.628, 17.935], [0.09, 4.152, 17.024], [1.294, 4.902, 14.462], [8.451, 8.913, 15.737], [2.906, 4.648, 15.683], [3.274, 6.775, 12.082], [5.955, 5.165, 14.674], [5.93, 2.028, 15.529], [6.91, 10.191, 16.44], [4.749, 9.652, 16.65], [7.102, 1.167, 18.037], [7.747, 6.842, 13.155], [3.944, 1.673, 18.053], [2.046, 4.206, 19.245], [5.792, 7.855, 14.82], [5.635, 4.328, 19.234], [2.092, 1.433, 20.249], [6.94, 6.525, 14.885], [9.465, 8.076, 17.003]]}, "structure_after_r2SCAN": {"cell_angstrom": [10.5, 10.5, 30.0], "elements": "Si O Si O O O O Si Si Si O Si Si O O O O O Si O O O Si Si O O Si O O Si Si O Si O O O O O Si O O Si O O O O O Si Si O O O O Si Si O O O O O O Si Si O O O O Si O Si O O O Hf Hf O Hf Hf O Hf Hf O O O O O O O O O Hf Hf Hf O O O O O O O Hf Hf Hf Hf O O O O Hf O O O Hf O O Hf O O O O O Hf O O O O O Hf O O O O Hf O Hf Hf Hf Hf O O O O O Hf Mo O O Mo Hg O O O O Hg Hg O O Hg O O O O O O O O Mo Mo", "tags": "111110010000110110011101010101100001001110000101001011000001110010111011222111211211211111222111121211121212111112122212112122121112111112111221111111111111111111111111", "positions_angstrom": [[6.366, 6.966, 9.58], [0.607, 0.057, 12.004], [0.76, 3.819, 10.486], [5.137, 2.127, 12.989], [7.282, 0.43, 9.798], [4.228, 0.771, 5.982], [3.615, 0.023, 8.337], [10.363, 6.659, 10.141], [8.544, 1.323, 6.098], [1.654, 8.799, 6.602], [7.317, 7.693, 6.08], [6.32, 3.353, 6.134], [7.846, 5.971, 11.743], [7.26, 3.208, 9.954], [10.498, 6.438, 8.524], [6.424, 6.067, 10.956], [0.223, 8.157, 10.762], [3.289, 8.769, 6.433], [4.272, 9.977, 6.952], [6.694, 8.456, 10.096], [3.228, 0.814, 11.964], [10.096, 2.825, 14.478], [1.027, 1.058, 5.814], [5.859, 2.97, 9.215], [3.034, 5.487, 7.999], [4.988, 1.987, 10.23], [7.544, 6.204, 6.722], [0.65, 5.423, 10.886], [8.376, 9.32, 7.963], [4.789, 1.208, 11.65], [8.363, 3.147, 11.123], [3.107, 3.1, 7.108], [0.102, 6.146, 6.944], [7.594, 2.522, 5.55], [7.888, 10.376, 5.682], [9.746, 3.291, 10.31], [9.104, 5.886, 6.415], [1.35, 9.315, 8.144], [4.91, 1.515, 14.508], [9.858, 10.472, 9.751], [8.822, 6.496, 10.57], [2.081, 4.222, 7.644], [1.308, 1.248, 7.419], [0.946, 4.78, 6.636], [2.177, 1.953, 5.035], [1.413, 2.784, 11.606], [8.712, 1.345, 7.743], [7.049, 9.788, 10.935], [7.343, 9.203, 6.682], [6.665, 4.953, 6.142], [8.329, 1.867, 12.092], [1.139, 9.95, 5.555], [5.751, 10.371, 11.705], [4.02, 5.54, 9.263], [8.544, 0.18, 8.867], [5.803, 9.532, 7.074], [6.145, 2.661, 7.613], [0.892, 7.412, 6.294], [7.179, 6.339, 8.301], [8.155, 4.435, 12.116], [1.471, 3.69, 9.047], [1.716, 1.172, 11.476], [2.012, 0.276, 8.531], [4.918, 3.121, 5.297], [3.274, 5.336, 10.683], [10.025, 1.533, 5.453], [1.771, 0.937, 9.909], [10.049, 9.633, 11.125], [5.077, 4.356, 9.121], [3.613, 2.255, 5.808], [4.792, 6.966, 9.185], [8.496, 9.501, 11.695], [2.501, 9.442, 23.022], [9.507, 7.771, 24.153], [0.768, 5.334, 22.544], [0.709, 6.266, 20.654], [9.536, 2.427, 21.906], [0.521, 3.461, 18.878], [9.516, 4.345, 23.05], [4.121, 5.054, 18.812], [6.066, 7.642, 20.474], [7.758, 6.526, 24.28], [5.77, 6.864, 18.591], [7.847, 0.897, 21.694], [6.005, 1.379, 23.727], [3.957, 7.487, 16.137], [9.197, 5.391, 14.739], [3.023, 6.837, 18.51], [4.093, 8.656, 20.357], [4.638, 4.259, 16.99], [4.248, 0.043, 23.56], [7.749, 0.043, 23.571], [6.004, 7.779, 24.146], [9.941, 1.932, 19.814], [4.255, 3.395, 21.508], [10.944, 6.809, 16.268], [1.022, 8.849, 20.385], [4.259, 8.965, 24.863], [9.425, 9.868, 19.598], [9.508, 1.375, 23.743], [0.734, 0.298, 19.566], [2.815, 0.833, 16.921], [4.293, 0.412, 19.754], [4.268, 5.338, 22.543], [4.232, 6.018, 20.66], [2.506, 1.379, 23.725], [7.7, 8.723, 20.826], [2.496, 6.872, 22.346], [7.765, 5.343, 18.479], [4.371, 0.857, 21.757], [7.898, 6.521, 16.645], [2.651, 9.794, 15.436], [2.516, 2.425, 21.937], [6.018, 4.351, 23.04], [3.542, 1.875, 15.283], [0.746, 0.041, 23.57], [5.998, 6.871, 22.34], [4.257, 6.524, 24.283], [9.469, 4.597, 19.107], [0.753, 8.961, 24.871], [0.404, 9.247, 17.551], [7.581, 0.124, 19.764], [7.747, 8.964, 24.871], [6.029, 1.619, 19.962], [2.517, 4.349, 23.041], [0.758, 6.52, 24.29], [7.79, 3.42, 21.534], [7.772, 5.335, 22.542], [0.801, 3.472, 21.379], [5.935, 9.529, 19.154], [7.597, 6.105, 20.544], [6.006, 9.444, 23.011], [6.189, 2.673, 17.721], [3.02, 9.86, 18.346], [4.421, 8.305, 17.985], [9.617, 7.907, 20.496], [6.038, 2.471, 21.934], [2.503, 7.774, 24.151], [3.682, 8.044, 13.461], [9.214, 7.298, 18.614], [0.633, 0.833, 21.736], [9.51, 6.868, 22.345], [9.501, 9.438, 23.025], [2.41, 7.391, 20.376], [10.552, 4.351, 15.144], [5.02, 10.406, 14.245], [7.651, 3.83, 17.186], [4.112, 8.894, 14.98], [7.739, 2.243, 14.025], [1.209, 1.523, 17.858], [0.385, 4.006, 16.867], [1.648, 4.852, 14.369], [8.888, 8.736, 15.639], [3.24, 4.561, 15.603], [3.498, 6.675, 12.072], [6.264, 5.27, 14.691], [6.176, 2.024, 15.457], [7.294, 9.976, 16.37], [5.06, 9.66, 16.598], [7.459, 1.006, 17.899], [7.911, 6.869, 13.073], [4.321, 1.577, 17.995], [2.417, 4.123, 19.075], [6.227, 7.971, 14.878], [6.006, 4.193, 19.112], [2.498, 1.333, 20.165], [7.316, 6.573, 14.882], [9.895, 7.959, 16.959]]}, "run_times": ["melt and quench of 2 cells with the learned potential PET-MAD, 64 runs (168 atoms): 3,523 to 6,731 s each on 4 vCPUs (AMD EPYC, Intel Xeon).", "r²SCAN relaxation, 121 runs (168 atoms): 166 to 1,417 s each on 16 vCPUs (AMD EPYC, Intel Xeon).", "HSE06 single point, 3 runs (168 atoms): 482 to 1,076 s each on 16 vCPUs (AMD EPYC, Intel Xeon)."]}